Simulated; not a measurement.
{"property": "migration barrier of a dopant or an impurity", "host": "Sc2O3", "host_structure": "bixbyite", "guest": "Au", "defect": "interstitial Au", "charge": -1, "unpaired_electrons": 0, "choice_of_charge": "A rough first look in r²SCAN tried the charges +3, +1 and −1. This one was taken as the lowest of those over part of the gap. It needn't be the stable one at a given Fermi level.", "definition": "The highest point of the lowest path that was found on which the guest can travel without end in at least one direction, counted from the defect's lowest form (a form is a relaxed local minimum), at a fixed charge and spin. As for diffusion in equilibrium, the path needn't pass through that form, though a guest that starts there has to get out of it first. The guest may take a host atom's site while that atom stays beside it (within 3.3 Å for the lowest form, unless the path has a lower one, and about 4.7 Å on the way, or 0.3 Å more in the larger cell). It leaves out the energy to form the defect, and any trapping at others.", "method": "Plane-wave PAW DFT in our DFT code, on the host's r²SCAN lattice, with the supercell fixed and all atoms free. Forms were relaxed from many starts and joined by climbing-image elastic bands, in r²SCAN at 420 eV, in 80 sites with one mean-value k-point. The search then went on from its low forms and hops in 320 sites with the Γ point. In all it took 138 relaxations and 88 bands in r²SCAN. r²SCAN's barrier is from single points on the deciding structures, at 520 eV with one mean-value k-point. HSE06's adds to each of those the change from r²SCAN to HSE06 in the 80-site cell, where both relaxed the forms and the bands. HSE06 had no search of its own. The barrier has no spin polarisation. Single points at 420 eV, with the searches' k-points, then tested the lowest form and the highest saddle against r²SCAN's triplet and, if that lay under 2.5 eV above, against a start with opposite spins. Warnings about magnetism can come from those. A charged cell has a uniform background, and no correction, which would nearly cancel in a barrier. There is no zero-point, thermal, spin–orbit or added dispersion term.", "known_errors": "Against measured barriers of interstitials, r²SCAN missed 13 in covalent semiconductors, mostly silicon, by 0.11 eV on average (at worst 0.75 too low); 5 of H, Li and He in TiO₂, SnO₂ and In₂O₃ by 0.42 eV on average (at worst 1.15 too low); and 10 loosely measured ones, most in nitrides, by 0.43 eV on average (at worst 1.15 too low). HSE06 did about as well. None was of a halogen or in HfO₂, ZrO₂ or Al₂O₃, and a measured barrier can include trapping or be along a harder direction. The search can miss a lower form or path. A second one, with other random starts and twice the effort, moved 3 of 97 barriers by over 0.1 eV. VASP, on the same structures, came within 0.02 eV of 18 r²SCAN barriers of closed-shell defects in hosts with a gap, on average, and 0.11 at worst.", "doubts": ["Some of these results are doubtful; see the notes after them."], "migration_barrier_eV": {"r2SCAN": 1.41, "HSE06": 1.51}, "r2SCAN_barrier_is_for_travel": "in all three dimensions", "directions": {"about": "These are r²SCAN's as relaxed, and those by extent count from form A. Directions and planes are in the conventional cell, and stand for their equivalents, which together may span more dimensions than one path does. All but the lowest had a lighter search, and so are upper bounds.", "r2SCAN_barriers_by_extent_of_travel_eV": {"in all three dimensions": 1.41}}, "path": {"about": "Structures and energies here are r²SCAN's as relaxed, before the final single points, and energies count from form A. A letter stands for all of a form's copies by symmetry, and a hop may be taken either way. Up to five of the lowest forms are listed, with those on the path. Other atoms than those named may lie well off their sites.", "forms": {"A": {"r2SCAN_energy_eV": 0.0, "is": "Au between the sites, with a displaced O atom 3.2 Å from it. Nearest to the guest are 2 O at 2.32 Å, 2 Sc at 2.44 to 2.46 Å, 2 Sc at 2.72 to 2.88 Å and 2 O at 2.84 to 2.88 Å."}, "B": {"r2SCAN_energy_eV": 0.04, "is": "Au between the sites, with a displaced O atom 2.6 Å from it. Nearest to the guest are 2 Sc at 2.39 to 2.49 Å, 3 O at 2.40 to 2.59 Å, 2 Sc at 2.82 to 2.93 Å and 3 O at 2.82 to 2.95 Å."}, "C": {"r2SCAN_energy_eV": 0.06, "is": "Au between the sites, with a displaced O atom 2.9 Å from it. Nearest to the guest are 7 O at 2.47 to 3.02 Å, 2 Sc at 2.55 to 2.67 Å and 2 Sc at 2.91 to 2.98 Å."}, "D": {"r2SCAN_energy_eV": 0.17, "is": "Au between the sites, with a displaced O atom 3.2 Å from it. Nearest to the guest are 2 Sc at 2.42 to 2.43 Å, 4 O at 2.51 to 2.66 Å, 2 Sc at 2.70 to 2.83 Å and 1 O at 2.94 Å."}, "E": {"r2SCAN_energy_eV": 0.21, "is": "Au between the sites. Nearest to the guest are 3 Sc at 2.48 Å, 3 O at 2.51 Å, 6 O at 2.91 to 2.94 Å and 1 Sc at 2.94 Å."}, "F": {"r2SCAN_energy_eV": 0.22, "is": "Au 0.8 Å from a site of O, with a displaced O atom 2.4 Å from it. Nearest to the guest are 3 Sc at 2.39 to 2.63 Å, 4 O at 2.44 to 2.73 Å and 1 Sc at 2.88 Å."}}, "hops": [{"hop": 1, "between": ["A", "B"], "largest_moves": "Au by 1.0 Å", "r2SCAN_energies_along_it_eV": [0.0, 0.06, 0.15, 0.12, 0.04]}, {"hop": 2, "between": ["E", "B"], "largest_moves": "O by 2.0 Å and Au by 1.9 Å", "r2SCAN_energies_along_it_eV": [0.21, 0.32, 0.52, 0.48, 0.6, 0.69, 0.54, 0.28, 0.04]}, {"hop": 3, "between": ["E", "D"], "largest_moves": "O by 1.8 Å and Au by 0.6 Å", "r2SCAN_energies_along_it_eV": [0.21, 0.35, 0.79, 0.42, 0.17]}, {"hop": 4, "between": ["D", "F"], "largest_moves": "Au by 1.2 Å", "r2SCAN_energies_along_it_eV": [0.17, 0.27, 0.38, 0.29, 0.22]}, {"hop": 5, "between": ["B", "F"], "largest_moves": "O by 2.3 Å, O by 2.2 Å and Au by 1.3 Å", "r2SCAN_energies_along_it_eV": [0.04, 0.27, 0.67, 1.19, 1.41, 1.1, 0.65, 0.46, 0.38, 0.22], "is_the_highest": true}], "a_sequence_of_hops_that_repeats": [1, 2, 3, 4, 5, 1], "at_the_highest_saddle": "Nearest to the guest are 2 O at 2.30 to 2.45 Å, 3 Sc at 2.45 to 2.57 Å and 2 O at 2.76 to 2.80 Å."}, "r2SCAN_as_relaxed_by_sites_in_the_supercell_eV": {"80": 1.33, "320": 1.41, "80, for the larger cell's form and saddle": 1.33}, "structures": {"about": "The cells are the host's r²SCAN ones. The atoms are those within 4.5 Å of the guest, in Å from it, as r²SCAN relaxed them. The saddle needn't lie beside the lowest form.", "space_group": "Ia-3 (206)", "conventional_cell_ang": [[9.835, 0.0, 0.0], [0.0, 9.835, 0.0], [0.0, 0.0, 9.835]], "supercell_ang": [[-9.835, 9.835, 9.835], [9.835, -9.835, 9.835], [9.835, 9.835, -9.835]], "lowest_form": ["Au 0.00 0.00 0.00", "O 0.23 1.99 1.17", "O -2.01 0.05 1.17", "Sc 2.15 1.06 -0.47", "Sc -1.13 -2.12 -0.52", "Sc -0.82 0.85 -2.45", "O 0.81 2.13 -1.71", "Sc -0.79 0.86 2.63", "O -2.25 -0.59 -1.71", "O 0.35 -2.81 0.79", "O 2.76 -0.39 1.08", "O 0.31 -2.66 -1.75", "O -1.95 2.21 -1.27", "Sc -0.41 3.29 -0.29", "Sc 1.68 -1.95 2.12", "Sc -3.23 0.76 -0.31", "O 0.76 -0.46 3.25", "O 3.11 -0.20 -1.66", "Sc 1.65 -1.49 -2.75", "O 0.31 -0.18 -3.82", "O -2.33 -2.88 1.05", "O 3.07 2.35 0.75", "Sc 1.69 2.96 2.23", "Sc -3.22 -1.31 2.15", "Sc 3.86 -1.67 -0.29", "O -1.94 -0.59 3.74", "Sc 1.54 -3.97 -0.49", "O 2.84 -2.84 -1.75", "O -2.12 -3.46 -1.71", "O 0.41 2.21 3.79", "O 3.04 -3.12 0.94"], "highest_saddle": ["Au 0.00 0.00 0.00", "O 0.07 0.75 2.17", "Sc 0.44 2.27 0.81", "O 2.12 0.91 0.84", "Sc 0.32 -1.20 -2.16", "Sc -2.28 -1.14 0.33", "O 1.80 -1.98 -0.67", "O -0.96 -2.46 -0.93", "O -1.11 -2.01 1.81", "Sc -1.73 1.51 -1.84", "Sc 0.37 -3.06 0.59", "Sc 2.91 -0.92 0.84", "O -1.03 3.04 -0.52", "O 1.65 0.36 -2.80", "Sc 0.25 -0.92 3.14", "O -1.04 -0.02 -3.15", "O -3.21 0.38 -0.89", "O 1.69 2.77 -0.98", "O 1.64 -2.18 2.08", "O -3.16 -0.04 1.80", "Sc 3.11 1.45 -1.70", "O -1.02 2.93 2.27", "Sc -2.25 1.47 3.02", "Sc 2.44 1.50 2.92", "O 4.07 -0.10 -0.60", "O 1.77 3.33 1.88", "O -0.57 2.68 -3.22", "O 1.44 -2.35 -3.39", "O -3.70 -2.32 -0.51", "Sc 0.37 4.02 -1.85", "O -1.03 0.45 4.31", "Sc 0.39 1.16 -4.29"]}, "notes_on_the_results": {"doubts": ["In r²SCAN a form with the displaced host atom further from the guest, or the host further rearranged, lies up to 0.8 eV below the lowest compact form. It isn't the zero here, so the barrier may be too low by that much, or the defect may break up before it travels."]}, "warnings_in_any_run_including_those_set_aside": {"cutoff_below_recommended": "The cutoff of 420 eV is below the recommended 500 eV.", "lost_moment": "An atom or the cell lost its initial magnetic moment.", "changed_orbitals": "An atom's p, d or f electrons moved to other orbitals or atoms between two SCF runs.", "neb_end_point": "The last end point is at least 0.038 eV higher than another geometry on the same side of the energy maximum, so the barrier from this end point is underestimated."}, "run_times": ["a first look at one charge, with several r²SCAN relaxations side by side, in our DFT code (81 atoms): 341 s on 16 vCPUs (AMD EPYC).", "a stretch of the search, which is many r²SCAN relaxations and elastic bands, in our DFT code, 3 runs (81 to 321 atoms): 4,147 to 6,664 s each on 16 vCPUs (AMD EPYC).", "r²SCAN single point, in our DFT code, 2 runs (81 atoms): 17 to 51 s each on 16 vCPUs (AMD EPYC).", "r²SCAN single point, at the higher cutoff and on the finer mesh, in our DFT code, 4 runs (321 atoms): 157 to 161 s each on 16 vCPUs (AMD EPYC).", "relaxations in r²SCAN and then in HSE06, in our DFT code, 3 runs (81 atoms): 92 to 100 s each on 16 vCPUs (AMD EPYC).", "elastic bands in r²SCAN and then in HSE06, with their ends' relaxations, in our DFT code (81 atoms): 515 s on 16 vCPUs (AMD EPYC).", "HSE06 single point, in our DFT code (81 atoms): 64 s on 16 vCPUs (AMD EPYC).", "r²SCAN single points that test a closed shell against spin-polarised states, in our DFT code, 3 runs (81 to 321 atoms): 59 to 415 s each on 16 vCPUs (AMD EPYC)."]}